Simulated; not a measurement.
{"material": "amorphous SiO₂/largely crystalline HfO₂ with an oxide layer of Bi, at 10.9×10¹⁴ cations/cm²", "family": "thinner and thicker dipole layers between amorphous silica and largely crystalline hafnia", "design": {"dopant": "Bi", "codopant": null, "share": 50, "cations": 12}, "added_cations_1e14_per_cm2": {"Bi": 10.88}, "method": "Learned potentials made this structure. NEP89 quenched the two films, and PET-MAD relaxed them, and then, with every mass set to 25 u, melted the middle of the stack at 5000 K, held it at 3200 K for 4.5 ps, cooled it to 1400 K in 9 ps and then to 100 K, and relaxed it. r²SCAN at 500 eV (PAW, Γ point, dipole correction) then relaxed it for up to 12 steps, towards 0.12 eV/Å. Atoms tagged 0 stayed where the potentials put them, and those tagged 2 moved as one body. The undoped stacks' and crystalline oxides' values were calculated beforehand in the DFT code, with the same PAW files. A threshold shift is the vacuum step of a blank, which is the same stack with a layer of HfO₂, less this stack's. The blank's layer has as many cations as this one. What HSE06 adds to the blank is taken from a blank with eight. No cell was tested for whether bonds still join the silica to the hafnia.", "check_against_measurements": "At this dose the method failed its check. With La, Al and Y, mean shifts from the blank were 0.37 V off, where predicting no shift gives 0.29, though the three came out in the measured order. From the stack with no layer, which wasn't the check's zero, they were 0.20 V off. The measured values were interpolated or scaled from other doses, and the other elements and quantities are unchecked at this one. No measured shift was compared for Bi.", "limits": "There is no silicon channel, gate metal or fixed charge, and the layer was put at the interface by hand. The potentials have no explicit long-range electrostatics. PET-MAD's energies favour large dipoles more than r²SCAN's do, so it probably exaggerates differences between layers. The slab's free faces can set its gap. The melt's height is fixed by an assumed volume for each oxide, which the added thickness mostly repeats.", "note": "This is one small glass. Its step scatters from glass to glass by 0.6 to 1.2 V, depending on the layer, so only the mean of many is a prediction. A state's shares are as the DFT code divides it among the atoms, and another division would give other shares.", "zero_of_the_shifts": "The blank only adds HfO₂ to HfO₂, which should shift nothing, yet its vacuum step lies 0.41 ± 0.05 V from that of the stack with no layer, for an unknown cause. So the zero of these shifts is unsure by about that much, and those from the blank were mostly more negative than the measured ones.", "threshold_shift_of_all_cells_V": {"mean": -0.987, "standard_error": 0.062, "cells": 127, "mean_from_the_stack_with_no_layer": -0.577}, "r2SCAN": {"vacuum_step_hafnia_less_silica_eV": -0.424, "slab_gap_eV": 3.062, "highest_filled_state_shares": {"O": 0.79, "Si": 0.01, "Hf": 0.01, "Bi": 0.19}, "lowest_empty_state_shares": {"O": 0.43, "Si": 0.0, "Hf": 0.02, "Bi": 0.54}, "threshold_shift_V": -0.276, "largest_force_left_eV_per_angstrom": 0.118, "dopants": {"Bi": {"effective_coordination_number": 3.5, "oxygen_bond_angstrom": 2.177, "share_of_its_oxygens_on_Si": 0.55, "share_of_its_oxygens_on_Hf": 0.28}}, "Si_O_Si_bridges": 38, "oxygens_on_one_Si": 20, "O_O_bonds": 0}, "structure_from_the_learned_potentials": {"cell_angstrom": [10.5, 10.5, 32.0], "elements": "O O O O O O Si Si O Si Si O Si Si O O O Si O O O O O Si O Si O O O O O O Si O O Si Si Si O Si O O O O Si O O O Si O O Si Si Si O Si O O O Si O Si O O O Si O O O Si O O O Hf O Hf O O Hf O O O O O Hf Hf O O O O O O Hf O Hf O O O O Hf O O O O O O Hf Hf Hf Hf O O Hf O O O Hf Hf O O O Hf O O O Hf Hf Hf O Hf O O O Hf Hf O O Hf O O O O O Hf O O O Bi O Bi Bi Bi O O O O Bi Bi O O O Bi Bi O Bi O Bi Bi O O Bi O O O", "tags": "010010110101110000001111100001100101110110010101000011100010001111111111211221122212122212112112111122211112121122222122212122222121121112112111111111111111111111111111111111", "positions_angstrom": [[6.141, 8.973, 7.746], [8.071, 3.459, 11.263], [9.391, 1.949, 9.506], [10.166, 5.298, 6.7], [0.848, 7.737, 10.328], [6.963, 2.756, 8.858], [8.331, 3.219, 9.678], [8.564, 4.247, 15.504], [1.742, 6.793, 5.928], [4.65, 8.602, 10.814], [8.683, 5.002, 7.306], [7.498, 10.483, 14.72], [0.351, 4.139, 17.732], [3.465, 10.028, 13.497], [5.403, 3.307, 6.901], [3.148, 7.397, 8.105], [1.824, 9.548, 8.429], [3.17, 6.574, 6.7], [3.683, 3.306, 8.878], [4.172, 9.455, 9.495], [4.802, 0.332, 13.888], [0.5, 2.77, 11.987], [8.876, 7.612, 11.272], [3.458, 3.507, 10.468], [4.321, 7.011, 10.659], [0.199, 6.823, 6.45], [8.494, 9.266, 7.022], [4.538, 7.1, 5.972], [6.724, 8.22, 5.451], [3.23, 6.6, 13.605], [2.144, 4.412, 10.762], [7.877, 6.436, 7.085], [0.592, 8.653, 9.016], [3.34, 2.099, 11.21], [10.077, 9.801, 9.499], [9.02, 0.41, 10.014], [10.385, 7.02, 11.432], [7.618, 3.558, 12.844], [7.638, 0.006, 9.26], [7.288, 7.452, 11.606], [4.066, 3.119, 15.308], [3.407, 5.007, 6.952], [8.854, 4.558, 8.879], [10.329, 5.396, 11.285], [5.357, 8.448, 6.389], [7.058, 7.683, 13.17], [4.016, 9.436, 6.731], [2.915, 9.129, 14.714], [8.147, 7.855, 6.24], [7.968, 3.675, 6.621], [6.979, 1.038, 6.913], [7.304, 10.127, 7.734], [1.622, 6.402, 13.772], [5.302, 5.756, 10.334], [1.764, 3.529, 17.197], [4.506, 4.257, 7.867], [0.11, 7.644, 7.852], [5.345, 5.358, 8.781], [8.962, 0.387, 11.612], [3.329, 9.028, 8.179], [9.567, 7.525, 5.472], [6.842, 2.643, 7.248], [4.712, 4.408, 11.048], [3.812, 3.358, 19.234], [3.879, 9.242, 12.086], [0.056, 9.926, 19.837], [5.395, 1.215, 17.747], [7.204, 3.53, 16.078], [6.785, 6.109, 10.842], [0.915, 4.309, 11.828], [0.608, 7.314, 12.861], [4.935, 8.212, 20.974], [10.321, 3.578, 26.547], [3.318, 9.28, 21.399], [10.174, 7.574, 22.251], [10.319, 10.268, 25.022], [5.07, 9.15, 24.735], [6.72, 5.236, 22.859], [5.121, 6.83, 22.53], [5.069, 6.428, 24.535], [5.07, 3.898, 24.725], [6.818, 3.579, 26.545], [4.589, 0.411, 20.65], [8.569, 9.154, 24.729], [5.285, 1.265, 22.345], [6.82, 5.017, 25.016], [10.322, 6.384, 26.487], [10.317, 1.135, 26.499], [4.85, 3.139, 21.858], [1.569, 9.148, 24.73], [0.119, 5.101, 22.882], [3.301, 5.357, 22.794], [1.569, 7.676, 26.119], [1.551, 5.415, 20.654], [3.369, 4.264, 20.99], [8.57, 3.903, 24.733], [10.473, 8.344, 19.38], [5.113, 5.558, 20.772], [9.806, 3.841, 16.485], [5.326, 7.135, 19.268], [5.077, 1.177, 24.538], [8.57, 6.431, 24.533], [3.317, 8.824, 26.549], [6.796, 0.004, 22.89], [1.412, 10.384, 20.809], [1.948, 2.897, 21.518], [6.732, 4.052, 21.11], [1.57, 2.429, 26.124], [8.378, 6.713, 22.311], [5.069, 7.678, 26.122], [8.639, 4.903, 21.124], [3.554, 6.452, 18.604], [10.322, 5.015, 25.016], [3.32, 6.382, 26.491], [1.574, 6.426, 24.533], [10.318, 8.826, 26.546], [3.32, 10.263, 25.021], [1.659, 7.028, 18.953], [6.819, 6.385, 26.49], [6.82, 8.827, 26.548], [8.571, 1.183, 24.538], [1.326, 1.214, 22.442], [1.572, 3.896, 24.729], [6.83, 7.78, 22.826], [3.321, 3.576, 26.546], [3.321, 5.014, 25.016], [8.569, 7.681, 26.118], [5.071, 2.431, 26.12], [3.322, 1.134, 26.49], [8.606, 0.782, 22.299], [1.566, 1.176, 24.541], [3.29, 7.995, 22.929], [2.127, 7.845, 20.726], [6.82, 10.269, 25.023], [10.482, 4.009, 21.122], [10.345, 10.438, 22.988], [7.441, 7.253, 20.28], [8.57, 2.43, 26.124], [6.465, 6.298, 17.794], [10.029, 2.278, 22.06], [6.824, 1.136, 26.498], [9.178, 10.396, 20.573], [8.462, 5.87, 15.526], [1.474, 6.708, 22.43], [6.81, 3.81, 19.184], [6.294, 8.621, 10.932], [10.418, 3.526, 19.162], [6.008, 1.443, 15.384], [1.998, 8.474, 17.5], [1.505, 1.059, 11.345], [6.638, 10.226, 18.911], [8.575, 7.102, 18.519], [0.496, 5.746, 17.996], [3.272, 0.323, 22.84], [6.748, 2.21, 13.188], [5.322, 5.925, 15.282], [6.958, 7.291, 15.306], [0.81, 9.95, 16.602], [6.674, 4.811, 13.165], [2.177, 0.513, 13.22], [8.832, 3.675, 13.97], [3.462, 1.371, 18.693], [7.033, 0.09, 12.698], [0.336, 0.262, 18.466], [5.652, 4.23, 17.531], [7.178, 2.159, 21.675], [4.606, 4.708, 13.708], [3.32, 7.441, 15.906], [1.359, 4.83, 13.321], [1.4, 6.661, 15.35], [2.029, 2.617, 15.325], [5.135, 8.906, 18.383], [2.378, 0.877, 16.508], [7.927, 8.953, 17.735]]}, "structure_after_r2SCAN": {"cell_angstrom": [10.5, 10.5, 32.0], "elements": "O O O O O O Si Si O Si Si O Si Si O O O Si O O O O O Si O Si O O O O O O Si O O Si Si Si O Si O O O O Si O O O Si O O Si Si Si O Si O O O Si O Si O O O Si O O O Si O O O Hf O Hf O O Hf O O O O O Hf Hf O O O O O O Hf O Hf O O O O Hf O O O O O O Hf Hf Hf Hf O O Hf O O O Hf Hf O O O Hf O O O Hf Hf Hf O Hf O O O Hf Hf O O Hf O O O O O Hf O O O Bi O Bi Bi Bi O O O O Bi Bi O O O Bi Bi O Bi O Bi Bi O O Bi O O O", "tags": "010010110101110000001111100001100101110110010101000011100010001111111111211221122212122212112112111122211112121122222122212122222121121112112111111111111111111111111111111111", "positions_angstrom": [[6.141, 8.973, 7.746], [8.095, 3.466, 11.252], [9.391, 1.949, 9.506], [10.166, 5.298, 6.7], [0.841, 7.74, 10.329], [6.963, 2.756, 8.858], [8.336, 3.217, 9.676], [8.665, 4.264, 15.47], [1.742, 6.793, 5.928], [4.66, 8.621, 10.823], [8.683, 5.002, 7.306], [7.624, 10.553, 14.777], [0.454, 4.186, 17.692], [3.516, 10.045, 13.519], [5.403, 3.307, 6.901], [3.148, 7.397, 8.105], [1.824, 9.548, 8.429], [3.17, 6.574, 6.7], [3.683, 3.306, 8.878], [4.172, 9.455, 9.495], [4.91, 0.216, 13.967], [0.533, 2.795, 12.025], [8.886, 7.619, 11.323], [3.463, 3.52, 10.466], [4.327, 7.031, 10.655], [0.199, 6.823, 6.45], [8.494, 9.266, 7.022], [4.538, 7.1, 5.972], [6.724, 8.22, 5.451], [3.319, 6.664, 13.57], [2.141, 4.418, 10.732], [7.877, 6.436, 7.085], [0.592, 8.653, 9.016], [3.357, 2.114, 11.203], [10.077, 9.801, 9.499], [9.025, 0.412, 10.014], [10.401, 7.033, 11.463], [7.666, 3.549, 12.84], [7.638, 0.006, 9.26], [7.288, 7.461, 11.626], [4.132, 3.138, 15.264], [3.407, 5.007, 6.952], [8.854, 4.558, 8.879], [10.344, 5.41, 11.325], [5.357, 8.448, 6.389], [7.037, 7.693, 13.187], [4.016, 9.436, 6.731], [2.876, 9.145, 14.696], [8.147, 7.855, 6.24], [7.968, 3.675, 6.621], [6.979, 1.038, 6.913], [7.304, 10.127, 7.734], [1.719, 6.44, 13.757], [5.303, 5.772, 10.333], [1.879, 3.601, 17.171], [4.506, 4.257, 7.867], [0.11, 7.644, 7.852], [5.345, 5.358, 8.781], [9.0, 0.393, 11.61], [3.329, 9.028, 8.179], [9.567, 7.525, 5.472], [6.842, 2.643, 7.248], [4.713, 4.424, 11.043], [3.941, 3.351, 19.212], [3.878, 9.283, 12.079], [0.173, 9.969, 19.799], [5.536, 1.233, 17.73], [7.312, 3.554, 16.065], [6.785, 6.13, 10.838], [0.949, 4.332, 11.843], [0.662, 7.338, 12.872], [5.024, 8.232, 20.926], [10.418, 3.612, 26.505], [3.419, 9.306, 21.377], [10.277, 7.6, 22.21], [10.416, 10.303, 24.98], [5.167, 9.184, 24.693], [6.825, 5.263, 22.816], [5.227, 6.86, 22.49], [5.166, 6.462, 24.493], [5.167, 3.933, 24.683], [6.915, 3.613, 26.503], [4.692, 0.438, 20.613], [8.666, 9.188, 24.687], [5.384, 1.304, 22.312], [6.917, 5.051, 24.974], [10.419, 6.419, 26.445], [10.414, 1.169, 26.457], [4.954, 3.178, 21.837], [1.666, 9.183, 24.688], [0.222, 5.129, 22.834], [3.395, 5.384, 22.747], [1.666, 7.71, 26.077], [1.657, 5.446, 20.602], [3.473, 4.286, 20.958], [8.668, 3.938, 24.691], [10.596, 8.382, 19.341], [5.215, 5.587, 20.728], [9.925, 3.869, 16.431], [5.463, 7.168, 19.238], [5.174, 1.212, 24.496], [8.667, 6.465, 24.491], [3.414, 8.859, 26.507], [6.899, 0.045, 22.846], [1.514, 10.407, 20.777], [2.048, 2.924, 21.466], [6.837, 4.079, 21.07], [1.667, 2.464, 26.082], [8.488, 6.722, 22.283], [5.166, 7.712, 26.08], [8.745, 4.925, 21.082], [3.678, 6.485, 18.55], [10.419, 5.049, 24.974], [3.417, 6.416, 26.449], [1.671, 6.46, 24.491], [10.415, 8.86, 26.504], [3.417, 10.297, 24.979], [1.779, 7.051, 18.935], [6.916, 6.419, 26.448], [6.917, 8.861, 26.506], [8.668, 1.217, 24.496], [1.422, 1.246, 22.406], [1.669, 3.93, 24.687], [6.938, 7.8, 22.77], [3.418, 3.61, 26.504], [3.418, 5.049, 24.974], [8.666, 7.715, 26.076], [5.168, 2.465, 26.078], [3.419, 1.168, 26.448], [8.705, 0.821, 22.255], [1.663, 1.21, 24.499], [3.4, 8.036, 22.907], [2.235, 7.868, 20.701], [6.917, 10.303, 24.981], [10.588, 4.034, 21.075], [10.441, 10.48, 22.943], [7.529, 7.264, 20.219], [8.667, 2.465, 26.082], [6.584, 6.339, 17.717], [10.132, 2.311, 22.018], [6.921, 1.17, 26.456], [9.288, 10.437, 20.519], [8.562, 5.885, 15.465], [1.573, 6.734, 22.395], [6.908, 3.867, 19.142], [6.302, 8.636, 10.942], [10.507, 3.553, 19.109], [6.084, 1.483, 15.401], [2.125, 8.512, 17.48], [1.534, 1.079, 11.398], [6.779, 10.262, 18.894], [8.72, 7.168, 18.492], [0.589, 5.791, 17.967], [3.376, 0.356, 22.802], [6.8, 2.2, 13.173], [5.395, 5.922, 15.29], [7.032, 7.284, 15.349], [0.927, 9.987, 16.571], [6.728, 4.806, 13.16], [2.291, 0.613, 13.263], [8.9, 3.674, 13.939], [3.596, 1.373, 18.679], [7.119, 0.057, 12.772], [0.472, 0.304, 18.435], [5.753, 4.287, 17.494], [7.268, 2.182, 21.608], [4.66, 4.736, 13.713], [3.41, 7.489, 15.895], [1.461, 4.869, 13.305], [1.514, 6.665, 15.345], [2.091, 2.663, 15.31], [5.295, 8.929, 18.336], [2.478, 0.93, 16.479], [8.078, 9.012, 17.712]]}, "run_times": ["melt and quench of 2 cells with the learned potential PET-MAD, 64 runs (174 atoms): 2,103 to 5,799 s each on 4 vCPUs (AMD EPYC, Intel Xeon).", "r²SCAN relaxation, 127 runs (174 atoms): 125 to 728 s each on 16 vCPUs (AMD EPYC, Intel Xeon).", "HSE06 single point, 4 runs (174 atoms): 515 to 901 s each on 16 vCPUs (AMD EPYC)."]}